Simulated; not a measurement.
{"formula": "Tl2SiS3", "space_group": "P-1", "property": "point defect", "of": {"defect": "Tl on S's site", "site": ["S", "2i", 0.1277, 0.5076, 0.2269]}, "method": {"name": "r²SCAN+rVV10 supercell at one k-point, searched from several starting structures in PBEsol, corrected for its size, and set against HSE06's band edges", "program": "VASP 6.6.1, with our DFT code for the band edges and the permittivity, and pydefect 0.10.1 for the correction"}, "notes": ["Charges from +3 to −3 were calculated, in a supercell of 48 atoms whose images lie 10.7 Å apart. There, at one mean-value k-point, away from Γ, VASP relaxed 23 defect structures with PBEsol, and then, with r²SCAN+rVV10, the best at each charge that the defect held. A relaxation stops, often at its first step in the second functional, once it is predicted to gain under 4 meV more in the first or 8 meV in the second, and that gain is counted. One that runs out of steps may have up to 50 meV left. The size correction (after Kumagai and Oba) uses a static permittivity of 12 to 22 by axis. Of three sites it is on the one that is lowest at a charge of −3, by 0.07 and 0.38 eV in PBEsol. Its other charges were started only there, and on another site its levels may differ.", "The remaining notes are on the crystal's structure and ground state.", "The gap in r²SCAN+rVV10 is typically 20 to 30% too narrow, by our tests.", "With spin–orbit coupling a gap in r²SCAN+rVV10 is usually too narrow, so it needn't be nearer the real one than the gap without."], "caution": "Some of these results are doubtful; see the notes after them.", "values": {"host_band_gap_eV": 2.64, "stable_charges": [3, 2, 1, 0, -1, -2], "further_charges_may_be_stable": true, "transition_levels": [{"charges": "+3/+2", "above_valence_band_eV": 0.72, "below_conduction_band_eV": 1.92}, {"charges": "+2/+1", "above_valence_band_eV": 0.76, "below_conduction_band_eV": 1.88}, {"charges": "+1/0", "above_valence_band_eV": 1.87, "below_conduction_band_eV": 0.77}, {"charges": "0/-1", "above_valence_band_eV": 1.97, "below_conduction_band_eV": 0.67}, {"charges": "-1/-2", "above_valence_band_eV": 2.51, "below_conduction_band_eV": 0.13}], "formation_energy_with_fermi_level_at_valence_band_top_eV": {"+3": -1.45, "+2": -0.73, "+1": 0.03, "0": 1.9, "-1": 3.87, "-2": 6.38}, "formation_energy_with_fermi_level_in_mid_gap_eV": 1.35, "growth_for_these_energies": {"favours_the_defect": "most", "chemical_potentials_from_elements_at_0_K_eV": {"Tl": -0.08, "S": -1.33}, "in_equilibrium_with": ["elemental Si", "solid Tl₄SiS₄ from the Materials Project"]}, "opposite_growth": {"chemical_potentials_from_elements_at_0_K_eV": {"Tl": -0.84, "S": 0.0}, "in_equilibrium_with": ["elemental S", "solid Tl₂Si₂S₅ from OQMD"], "adds_to_formation_energy_eV": 2.1}, "unpaired_electrons": {"+3": 0, "+2": 1, "+1": 0, "0": 1, "-1": 0, "-2": 1}, "capture_of_a_carrier": {"charge_before": 0, "captures": "hole", "zero_phonon_line_eV": 1.87, "relaxation_energy_eV": 0.44, "mean_phonon_energy_meV": 15, "huang_rhys_factor": null, "classical_barrier_to_nonradiative_capture_eV": 1.16, "emission_peak_if_radiative_eV": 1.43, "emission_width_at_300_K_eV": 0.36}}, "structure": {"cell": {"a": 6.549, "b": 6.681, "c": 8.328, "alpha": 68.2, "beta": 90.86, "gamma": 68.52}, "sites": [["Tl", "2i", 0.0592, 0.1115, 0.1713], ["Tl", "2i", 0.3112, 0.2574, 0.6098], ["Si", "2i", 0.4538, 0.4318, 0.1789], ["S", "2i", 0.1277, 0.5076, 0.2269], ["S", "2i", 0.2996, 0.7474, 0.5977], ["S", "2i", 0.479, 0.7511, 0.9962]], "relaxed_in": "r²SCAN+rVV10", "starting_structure": "a calculated one from the Materials Project"}, "ground_state": {"method": "r²SCAN+rVV10", "program": "our DFT code", "energy_above_hull_meV_per_atom": 0, "magnetic_order": "none"}, "notes_on_the_results": {"notes": ["Aligned by the mean electrostatic potential, HSE06's valence-band top lies 0.21 eV below r²SCAN+rVV10's, and its conduction-band bottom 0.18 eV above r²SCAN+rVV10's, whose gap is 2.25 eV with the supercell's settings. These values leave out spin–orbit coupling, which narrows the ground state's gap by 0.13 eV. Unless it is said below, a deep level stays put while those edges move, so its depth changes by that edge's shift.", "At a charge of −2, with one unpaired electron and 46% of the atoms' spin on two Tl, it has 1 Si at 2.68 Å and 5 Tl at 3.07 to 3.56 Å, where S had 1 Si at 2.09 Å and 4 Tl at 2.98 to 3.74 Å, and lies 0.6 Å off the site. At a charge of −1, it has 1 Si at 2.80 Å, 5 Tl at 3.11 to 3.68 Å and 1 S at 3.15 Å, where S had 1 Si at 2.09 Å and 5 Tl at 2.98 to 3.74 Å, and lies 0.8 Å off the site. At a charge of 0, with one unpaired electron and 42% of the atoms' spin on two Tl, it has 1 Si at 2.88 Å, 3 S at 3.09 to 3.51 Å and 5 Tl at 3.14 to 3.72 Å, where S had 1 Si at 2.09 Å, 5 Tl at 2.98 to 3.74 Å and 1 S at 3.49 Å, and lies 0.9 Å off the site. At a charge of +1, it has 2 Si at 3.01 to 3.76 Å, 4 S at 3.15 to 3.57 Å and 5 Tl at 3.23 to 3.83 Å, where S had 1 Si at 2.09 Å, 5 Tl at 2.98 to 3.74 Å and 1 S at 3.49 Å, and lies 1.2 Å off the site. At a charge of +2, with one unpaired electron and 64% of the atoms' spin on one Si, one S and one Tl, it has 3 Si at 3.05 to 3.78 Å, 3 S at 3.10 to 3.18 Å and 5 Tl at 3.28 to 3.98 Å, where S had 1 Si at 2.09 Å and 5 Tl at 2.98 to 3.74 Å, and lies 1.1 Å off the site.", "At a charge of 0 the defect can capture a hole from the valence-band top, which frees 1.87 eV. The atoms then move, by 14.7 amu^½ Å in mass-weighted distance, and give 0.44 eV to phonons, so the emission peaks at 1.43 eV. Of that relaxation, 0.17 eV is the correction for the cell's size, mostly for the ions' polarisation beyond it. The motion and its forces are only those within the cell. By the forces that set off that motion, the phonons' mean energy is 15 meV, and so the Huang–Rhys factor is 28. That makes the band 0.19 eV wide at half its height in the cold, and 0.36 eV at 300 K. The two states' parabolas cross 1.2 eV up, which is the classical barrier to capture without light. Any error in HSE06's gap passes into these energies. Stiff modes rule the phonons' mean energy, and far softer ones the atoms' motion, so that Huang–Rhys factor can't be trusted. In our tests in GaN, this method's emission peaks were 0.15 to 0.9 eV too low.", "That near the conduction-band bottom, and at so high a charge, (−1/−2) may not lie in the gap at all, given the error of the correction for the cell's size.", "These numbers aren't settled, and are only for information. With the Fermi level at the valence-band top, the formation energy came out at 9.03 eV at a charge of −3.", "With the Fermi level less than 0.48 eV above the valence-band top its energy is below zero, so it would form until it had pushed the Fermi level back.", "The level (−1/−2) lies inside r²SCAN's own conduction band, and would leave the gap if it moved with that edge to HSE06's. The charges +2 and 0 are stable by 0.05 eV at most, which is within this method's error, so they may not all be stable. Its structure at a charge of +3 isn't described here, and may differ by bonds that are broken or made. No charge more positive than +3 was calculated, though it may reach one, so a level may be missing, and the formation energy too high. Only the nearest neighbours are listed, so longer bonds may be left out. In such a compound of Tl, HSE06's gap may be too wide as well as too narrow, and the levels' depths err with it. The edges' error also passes into the formation energies of charged states, and of those with a shallow or localised carrier.", "The remaining notes are on the crystal's structure and ground state.", "Learned potentials relaxed some other structures of this formula and put them higher, and DFT didn't calculate them, so one may still be lower."], "on_the_method": {"known_error": "This sort of defect wasn't checked systematically, but donors' levels deeper than 0.1 eV were 0.4 eV from measured ones on average, and anion vacancies' 0.6 eV; formation energies were 0.5 eV off for Schottky and Frenkel pairs, nearly all in halides, and a like calculation of neutral oxygen vacancies was 0.8 eV off."}}, "run_times": {"this_property": ["Our DFT code, r²SCAN single point (12 atoms, 36 k-points): 9 s on 4 vCPUs (AMD EPYC).", "Our DFT code, r²SCAN single point (12 atoms, 120 k-points): 8 s on 16 vCPUs (AMD EPYC).", "Our DFT code, r²SCAN single point with band energies, 2 runs (12 atoms, 36 k-points): 6 s (bands at 53 k-points) and 10 s (bands at 102 k-points) on 16 vCPUs (AMD EPYC).", "Our DFT code, r²SCAN single point with band energies, 2 runs (12 atoms, 36 k-points): 12 s (bands at 15 k-points) and 16 s (bands at 30 k-points) on 4 vCPUs (AMD EPYC).", "Our DFT code, HSE06 single point with band energies (12 atoms, 36 k-points, bands at 4 k-points): 2.4 min on 16 vCPUs (AMD EPYC).", "Our DFT code, r²SCAN single point with band energies (12 atoms, 60 k-points, bands at 4 k-points): 11 s on 4 vCPUs (AMD EPYC).", "Our DFT code, r²SCAN DFPT Γ-point phonons, permittivity and Born charges with their ground state (12 atoms, 48 k-points, further k-points of its own for the field's response): 44 s on 16 vCPUs (AMD EPYC).", "Our DFT code, r²SCAN DFPT Γ-point phonons with their ground state (12 atoms, 210 k-points): 83 s on 16 vCPUs (AMD EPYC).", "pydefect, finite-size charge corrections, 28 runs: 2 to 3 s each on 4 vCPUs (AMD EPYC), summing to 71 s.", "Its runs, timed or not, include those on the perfect crystal, and any on an element, but not those behind its hull of competing phases."]}}